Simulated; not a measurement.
{"title": "Selective deposition: binding and first reactions of H₂ [hydrogen] on θ-TaN(0001), with a full layer of NH in the places of the next N", "series": [{"series": "Selective deposition: H₂ [hydrogen] on each surface", "what_changes": "the surface"}, {"series": "Selective deposition: each co-reactant on θ-TaN(0001), with a full layer of NH in the places of the next N", "what_changes": "the co-reactant"}], "method": {"slab": "The slab was cut from the bulk crystal, with 7 atomic layers, and Ta outermost on both sides. The lowest 3 are held at the bulk's places. For this record DFT relaxed all but the 36 held atoms of the slab's 108 (Ta₄₈N₄₈H₁₂), in a periodic cell of 10.15 by 10.15 Å at 120° (0.89 nm²) that is 27.5 Å high.", "dft": "Plane-wave PAW DFT, with a cutoff of 510 eV (around which the plane waves fade out), a 3×3 mesh of k-points shifted from Γ by 0.5 and 0.5 of a step, Gaussian smearing of 0.2 eV and a dipole correction. Each gas is one molecule in a box, at the same cutoff. Structures were converged on r²SCAN+rVV10's own forces, to 0.03 eV/Å unless a doubt says otherwise, by our optimiser, in which a learned potential only chooses the next point. Each energy is then a single point with a search for lower electronic states, magnetic ones included. The values in optB88-vdW, rev-vdW-DF2 and RPBE are such single points on r²SCAN+rVV10's structures, and not those methods' own minima or saddles. RPBE has no dispersion term, so can put a state that dispersion binds, as it does a large adsorbed molecule, far too high.", "search_for_poses": "Poses of the whole molecule were proposed by the learned potential PET-MAD-S 1.6.0 and another learned potential, from 208 starts and by brief heating. DFT relaxed 6 of the lowest. The bound state is the lowest that stayed whole, of those and of the reactions' own starts, and a lower one may exist.", "search_for_reactions": "None of the sorts of reaction that we search suits this molecule and face, so only its binding was calculated. That doesn't show that it can't react.", "states": "All of these are r²SCAN+rVV10's, unless a key names another method. An atom's number is its place in the cell, and a bonded neighbour is any atom within about 1.3 times the sum of the covalent radii, which at a saddle can be a mere contact. An imaginary wavenumber is from DFT's curvature along a direction that the optimiser's model gave, so its size is a lower limit. Atoms' moments are Hirshfeld's. Where a molecule has no bound empty level, its LUMO is a state of its box. The dipole is the whole cell's, and is positive where its positive end is on top. Positions are those of the molecule and the atoms that hold it, with the vacuum along +z."}, "known_errors": ["This method's transition states missed our check against measurements: r²SCAN+rVV10 put 18 of 19, mostly of small molecules on silicon and metals, lower against the gas than experiments do, and was off by 0.38 eV on average (76% of their mean size, or 3.7 decades in a rate at 250 °C), and rev-vdW-DF2 by 0.30 eV (59%). A second check judged r²SCAN+rVV10's mean errors by pass marks that we fixed beforehand. Its measurements are mostly of small molecules, and its desorptions mostly of weakly bound ones, near 200 K. The 55 free-energy barriers to desorption from metals were 22% off, mostly too high, which passes, but is no better than guessing one value for all (rev-vdW-DF2 was 30% off, mostly too low, and misses). Without Au and Ag r²SCAN+rVV10's error is 32%, which would miss. The 31 on bare oxides and graphite were 18% off, which passes (rev-vdW-DF2 was 29% off, and misses). The 20 prefactors of desorption were 1.5 decades off, mostly too high, which only just passes, but is no better than guessing one value for all. The 16 free-energy barriers to a first reaction on metals were 26% off, mostly too low, which misses (rev-vdW-DF2 was 26% off, mostly too low, and misses). The 14 free-energy barriers to a layer's decomposition on metals were 51% off, mostly too high, which misses, and is no better than guessing one value for all (rev-vdW-DF2 was 50% off, and misses). The worst was four times too high, in a perfect layer that left its fragments no free site, and 3 more layers gave no value. The 10 chances that a precursor reacts at a collision were 4.2 decades off, too high in 8, which misses, and is no better than guessing one value for all (rev-vdW-DF2 was 4.0 decades off, too high in 8, and misses). About half of those references are our estimates from the dose that saturates a face, whereas the calculation is for its best site. The 12 chances that H₂ or CH₄ reacts at a collision with a metal were 1.6 decades off, too high in 12, which passes (rev-vdW-DF2 was 1.0 decades off, too high in 10, and passes). The 43 full layers' densities were 27% off, which misses. On metals the outcome was right for 42 of 43 molecules that react on heating, and 18 of 27 that leave whole, which misses. Another 5 of its slowest cases hadn't ended. No rate was checked for a precursor of Mo, Ru or Hf, on a native oxide, or for any precursor on a layer.", "In r²SCAN+rVV10, 39 bound states moved by 0.02 eV on average (1% of the binding), and by 0.2 eV at most. The tops of 34 fastest reactions moved by 0.11 eV (11% of the barrier): four were lower by 0.1 to 0.5 eV, and three were higher, the worst by 0.8 and 1.2 eV. Once a slower reaction's top fell by 0.5 eV, which made it the fastest. Both searches share their potentials and their rules for sites, so they can miss the same path.", "Outside the rates, energies are electronic ones, extrapolated to no smearing, with no zero-point, thermal or entropy terms and no spin–orbit coupling. They hold for this slab and coverage, and the slab's size wasn't varied for this case.", "The face is one ideal slab, without steps, defects or impurities other than any that its description names, and it carries one such molecule in each cell.", "These are calculated steps on ideal slabs, and no forecast of whether or where a film grows, even where the methods agree. A rule that we built on such steps called 22 of 50 published cases of selective deposition rightly (44%), where always saying “no selectivity” gets 25."], "doubts": ["Some of these results are doubtful; see the notes after them."], "binding": {"value": {"quantity": "adsorption energy, which is negative where it binds. With its sign turned it's the barrier to desorption, if none lies in the way of adsorption", "eV": {"r²SCAN+rVV10": -0.06, "optB88-vdW": -0.07, "rev-vdW-DF2": -0.05, "RPBE": 0.04}, "agreement": "The slab's 3 methods with dispersion agree on the sign, and span 0.02 eV, about a value near zero. RPBE, without dispersion, has the opposite sign to r²SCAN+rVV10."}, "relaxed_poses_above_the_lowest_in_r²SCAN+rVV10_eV": "0.00, 0.00, 0.01, 0.02, 0.02, 0.03. These are the relaxations' own energies, before any search for a lower magnetic state.", "held_by": "no bond or hydrogen bond, going by distances", "shortest_distances_Å": {"its H to the face's H": 2.27}, "states": {"the surface alone": {"bonded_neighbours_Å": {"H98": "N97 1.01", "H100": "N99 1.01"}, "bader_charges_e": {"H98": 0.35, "H100": 0.35}, "moments_muB": {"cell": 0.34, "H98": 0.0, "H100": 0.0}, "work_function_eV": 2.92, "cell's_moment_by_method_muB": {"r²SCAN+rVV10": 0.3, "rev-vdW-DF2": 0.0, "optB88-vdW": 0.0, "RPBE": 0.0}, "dipole_e_Å": 1.13}, "the free molecule": {"bonded_neighbours_Å": {"H109": "H110 0.74", "H110": "H109 0.74"}, "bader_charges_e": {"H109": 0.0, "H110": 0.0}, "homo_lumo_gap_eV": {"r²SCAN+rVV10": 10.91}}, "the bound molecule": {"bonded_neighbours_Å": {"H98": "N97 1.01", "H100": "N99 1.01", "H109": "H110 0.74", "H110": "H109 0.74"}, "bader_charges_e": {"H98": 0.36, "H100": 0.36, "H109": -0.01, "H110": 0.01, "sum over the atoms from the gas": 0.0}, "moments_muB": {"cell": 0.3, "H98": 0.0, "H100": 0.0, "H109": 0.0, "H110": 0.0}, "work_function_eV": 2.94, "dipole_e_Å": 1.13}}, "vibrations": {"method": "r²SCAN+rVV10, harmonic, with imaginary wavenumbers written as negative", "moving_atoms": "H2", "zero_point_energy_less_the_reactants_eV": 0.05, "wavenumbers_per_cm": [4373, 253, 251, 147, 118, 103]}, "positions_Å": "N97 3.39 5.86 15.87; H98 3.40 5.83 16.88; N99 3.39 8.79 15.87; H100 3.40 8.82 16.88; H109 2.56 7.32 19.11; H110 2.54 7.31 18.37"}, "notes_on_the_binding": ["In optB88-vdW the atoms' moments differ much from r²SCAN+rVV10's in the surface alone and the bound molecule.", "In rev-vdW-DF2 the atoms' moments differ much from r²SCAN+rVV10's in the surface alone and the bound molecule.", "In RPBE the atoms' moments differ much from r²SCAN+rVV10's in the surface alone and the bound molecule."], "rates": {"about": "Rates are by transition-state theory, from each named method's energies on r²SCAN+rVV10's structures, with a value for each temperature. The spread is the range of the methods' logarithms. rev-vdW-DF2 and optB88-vdW are close kin, so their agreement shows little. Gases are ideal, with their translation, rigid rotation, symmetry number and spin. Calculated vibrations are r²SCAN+rVV10's harmonic ones, of the whole molecule and of the surface's light atoms that it engages. A small imaginary one counts as real, and any under 50 cm⁻¹ is raised to that. Every site is taken to cover 0.2 nm², to match the calculated one, to ignore its neighbours and to trap each molecule that strikes it while it's empty. Desorption follows from that by detailed balance. “At once” marks a constant over kT/h, about 10¹³ s⁻¹, where this theory fails and no spread is given. Tunnelling, other conformers and a weakly bound molecule's free gliding are left out, so the spread isn't the whole error. These are single steps on an ideal face, and not rates of growth.", "celsius": [150, 250, 350, 450], "gas_pressure_Pa": 10, "log10_collisions_with_a_site_per_second": [5.3, 5.2, 5.2, 5.1], "the_whole_molecule": {"vibrations": "calculated", "entropy_of_adsorption_J_per_mol_K_at_250_C_and_1_bar": -71, "desorption": {"log10_rate_constant_per_second": {"r²SCAN+rVV10": ["at once", "at once", 13.0, 12.9], "rev-vdW-DF2": ["at once", "at once", 13.0, 12.9], "optB88-vdW": ["at once", 12.9, 12.9, 12.8], "spread": [null, null, 0.1, 0.1]}}, "log10_share_of_sites_taken_if_it_did_not_react": {"r²SCAN+rVV10": [-7.9, -7.8, -7.8, -7.8], "rev-vdW-DF2": [-7.9, -7.9, -7.8, -7.8], "optB88-vdW": [-7.7, -7.7, -7.7, -7.7], "spread": [0.2, 0.2, 0.1, 0.1]}}}, "notes_on_the_results": {"doubts": ["θ-TaN has the structure of WC, and isn't the usual hexagonal phase, ε. Barrier films are mostly cubic or amorphous. The full, ordered layer is an idealised ending."]}, "run_times": ["placing of the adsorbate's starts, by geometry alone: 2 s on 4 vCPUs (AMD EPYC).", "relaxations with a learned potential, and not DFT, 2 runs (110 atoms): 4 to 8 s each on one shared H100.", "anneals by molecular dynamics, and relaxations with a learned potential, and not DFT (110 atoms): 54 s on one shared H100.", "search for poses with the learned potential PET-MAD-S 1.6.0 and D3 (110 atoms): 475 s on 16 vCPUs (Intel Xeon).", "r²SCAN+rVV10 relaxation, with the learned potential PET-MAD choosing the steps, 8 runs (108 to 110 atoms): 151 to 591 s each on 16 vCPUs (AMD EPYC, Intel Xeon).", "r²SCAN+rVV10 single point, with a search for lower electronic states, 3 runs (108 to 110 atoms): 4,131 to 12,608 s each on 32 vCPUs (AMD EPYC, Intel Xeon).", "r²SCAN+rVV10 relaxation of a molecule in the DFT code, with the learned potential PET-MAD choosing the steps (2 atoms): 15 s on 8 vCPUs (AMD EPYC).", "r²SCAN+rVV10 single point of a molecule in the DFT code, with a search for lower electronic states (2 atoms): 15 s on 8 vCPUs (AMD EPYC).", "r²SCAN+rVV10 force constants by finite differences in the DFT code (110 atoms): 976 s on 16 vCPUs (AMD EPYC).", "r²SCAN+rVV10 force constants by finite differences in the DFT code (2 atoms): 29 s on 8 vCPUs (AMD EPYC).", "rev-vdW-DF2 single point, with a search for lower electronic states, 2 runs (108 to 110 atoms): 363 to 884 s each on 32 vCPUs (Intel Xeon).", "optB88-vdW single point, with a search for lower electronic states, 2 runs (108 to 110 atoms): 257 to 366 s each on 32 vCPUs (AMD EPYC, Intel Xeon).", "RPBE single point, with a search for lower electronic states, 2 runs (108 to 110 atoms): 236 to 724 s each on 32 vCPUs (AMD EPYC, Intel Xeon).", "rev-vdW-DF2 single point of a molecule in the DFT code, with a search for lower electronic states (2 atoms): 9 s on 8 vCPUs (AMD EPYC).", "optB88-vdW single point of a molecule in the DFT code, with a search for lower electronic states (2 atoms): 10 s on 8 vCPUs (AMD EPYC).", "RPBE single point of a molecule in the DFT code, with a search for lower electronic states (2 atoms): 5 s on 8 vCPUs (AMD EPYC)."]}